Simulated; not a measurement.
{"fragment": "HCO", "formula": "CHO", "covered_by": "CH2CHCH2*, 3 in the cell, or 2.7 a nm²", "face": "Mo(321)", "about": "Part of a network of reactions for the thermal atomic layer deposition of Mo on itself. The slab was cut from the crystal at rev-vdW-DF2's lattice (a = 3.149 Å), and is 8.2 Å thick, with its lowest 45% of atoms held. It has narrow (110) terraces, between close-packed steps. In rev-vdW-DF2's tests of this slab with Cl, CO and an adatom, a finer k-mesh than the energies' moved an energy of adsorption by up to 0.02 eV (0.9%), a wider cell (where the site was the same) by 0.010 eV (0.5%), and more held layers by 0.007 eV (0.4%), where the percentages are of those energies' mean size.", "method": "Plane-wave PAW DFT in our DFT code. rev-vdW-DF2 made the structures and vibrations, from starts that learned potentials proposed, and r²SCAN+rVV10, optB88-vdW and RPBE are single points on those structures. optB88-vdW is close kin to rev-vdW-DF2, so their agreement shows little. RPBE has no dispersion, so it binds large fragments too weakly, to the slab and to each other. A star marks what is adsorbed. Energies are electronic, with no zero-point energy unless they say so. PET-MAD ran with D3 dispersion. The slab is Mo66, with its lowest 30 atoms held, in a cell of 1.11 nm² by 25 Å, with a dipole correction. Its k-mesh is 2×2 shifted for structures and 3×3 for energies, which are extrapolated from a Gaussian smearing of 0.2 eV. Each energy had a search for lower electronic states. rev-vdW-DF2's also tested for a magnet, and the other methods have spin only where it found one. In a bond or a structure the slab's atoms are marked (s) and the layer's (l), and z is from the slab's highest atom under the layer alone. Atoms count as bonded within 1.22 times the sum of their covalent radii plus 0.1 Å, and hollows of different stacking aren't told apart. Wavenumbers are with the slab held still, so by the reduced mass the stretch of a bond to one of its atoms is too low, by up to about half where that atom is much the lighter. The layer is held still too, so the stretch of a heavy atom's bond to one of its light atoms can be several times too low. The layer's copies are spectators, and whatever the equation names is added to them. Every structure has that same count, which stay whole on the slab but are arranged anew, and its energy is taken against the layer alone, as its own search arranged it, which needn't be the lowest way. What is added can squeeze the spectators into the rest of a small cell, which can cost more than on a wide face at this coverage. Only a metal atom that is added, bare or in a complex, may bond to spectators, and not if one of its ligands is their like. Any other bond to one counts as another species, and so as another step. Whether such a layer would form, or last at a process's temperature, isn't tested here.", "the_layer_alone_in_rev-vdW-DF2": {"copies_by_their_bonds": {"C to 1 Mo; C to 2 Mo; C to 3 Mo; H to 1 Mo (×2)": 3}}, "known_errors": ["Against 9 binding energies of H, O and small molecules on Ru, Rh and Ir, derived from measurements, the mean absolute error was 0.33 eV (29% of the mean size) in rev-vdW-DF2, 0.49 (43%) in r²SCAN+rVV10, 0.33 (29%) in optB88-vdW and 0.29 (25%) in RPBE. In rev-vdW-DF2, all of them were too strong. RPBE's error is mostly that of NH₃ and two alkanes, which it binds too weakly or not at all. In rev-vdW-DF2, 7 differences between them of over 0.2 eV (0.61 on average) were 25% off, and 100% had the right sign. So rev-vdW-DF2 missed our pass mark (0.2 eV and 25%, with differences under 50% off and 85% right in sign). Trends between faces are barely tested. No measured case had a halogen, a precursor or a large ligand, or was on Mo or a compound.", "That check is of clean faces. Among spectators only two values were checked, water's binding among O on Ru and CO's barrier to burning among O on Rh (with 0.44 of a layer, against the measured 0.5), and the mean absolute error was 0.18 eV (20% of the mean size) in rev-vdW-DF2, 0.33 (37%) in r²SCAN+rVV10, 0.18 (21%) in optB88-vdW and 0.27 (30%) in RPBE. These are too few for a pass.", "A lower arrangement may exist. A fragment that is no step's reactant has seldom had such a start.", "Of 161 random states and tops on covered faces, a search twice as long from another seed found one lower by over 0.1 eV for 29 (18%), by 1.12 eV at most, and only a higher one for 25. It found one for 1 of the 2 that had none.", "In 14 random cases with no spin in the narrower cells, VASP's r²SCAN+rVV10 gave the saddles' heights over their two ends within 0.008 eV of this program's on average (1.0% of their mean size), and 0.04 eV at worst."], "search": "The learned potential PET-MAD relaxed 68 starts, and then 32 changes to the lowest. Some were set aside, as it bonded to a spectator (7 starts); it broke up (6 starts). Another learned potential relaxed the lowest again. DFT relaxed 5 of the proposed structures.", "reaction": "CH4(g) + H2O(g) → HCO* + 2.5 H2(g)", "its_energy_eV": {"covered": {"rev-vdW-DF2": 0.38, "r²SCAN+rVV10": 0.48, "optB88-vdW": 0.35, "RPBE": 1.31, "range": "0.96 eV, 152% of their mean size (0.13 eV without RPBE)", "signs": "agree"}, "clean": {"rev-vdW-DF2": 0.19, "r²SCAN+rVV10": 0.21, "optB88-vdW": 0.16, "RPBE": 0.89}}, "rise_from_the_clean_face_eV": {"rev-vdW-DF2": 0.2, "r²SCAN+rVV10": 0.27, "optB88-vdW": 0.19, "RPBE": 0.42, "range": "0.23 eV, 85% of their mean size (0.08 eV without RPBE)", "signs": "agree"}, "in_rev-vdW-DF2": {"bonded": "C to 2 Mo; O to 2 Mo", "bonded_on_the_clean_face": "C to 3 Mo; O to 2 Mo", "bonds_to_the_slab_Å": {"C1–Mo(s)": [2.13, 2.18], "O3–Mo(s)": [2.08, 2.23]}, "own_bonds_Å": {"C1–H2": 1.11, "C1–O3": 1.39}, "bader_charge_e": -1.08, "bader_charges_e": {"C1": -0.02, "H2": 0.01, "O3": -1.06}, "work_function_eV": {"the_layer_alone": 3.6, "with_it": 3.67}, "wavenumbers_cm-1": "212 285 412 416 562 807 960 1220 2878", "to_the_nearest_spectators_Å": ["H2–H(l) 1.97", "O3–C(l) 2.95", "O3–C(l) 3.01"], "structure_Å": "C1 0.00 0.00 0.57; H2 -0.09 0.85 1.27; O3 0.02 -1.18 1.30; Mo(s) 0.37 -0.21 -1.51; Mo(s) -1.87 -1.02 0.13; Mo(s) 0.42 -2.77 0.00; H(l) 1.65 1.77 1.28; C(l) -2.82 -1.51 2.03; C(l) 1.25 -3.86 1.92"}, "run_times": ["a search for a fragment's layers with the learned potential PET-MAD (162 atoms): 6,556 s on 16 vCPUs (AMD EPYC).", "anneals by molecular dynamics, and relaxations with a learned potential, and not DFT (90 atoms): 117 s on one shared H100.", "relaxations with a learned potential, and not DFT, 2 runs (90 to 93 atoms): 1 to 2 s each on one shared H100.", "rev-vdW-DF2 relaxation of a slab in our DFT code, 9 runs (90 to 93 atoms): 98 to 466 s each on 16 vCPUs (AMD EPYC, Intel Xeon).", "rev-vdW-DF2 single point on a slab in our DFT code, with a search for lower electronic states, 5 runs (90 to 93 atoms): 73 to 1,123 s each on 16 vCPUs (AMD EPYC, Intel Xeon).", "a search for a fragment's poses with the learned potential PET-MAD (69 atoms): 143 s on 16 vCPUs (Intel Xeon).", "a search for a fragment's poses among spectators with the learned potential PET-MAD (93 atoms): 535 s on 16 vCPUs (AMD EPYC).", "r²SCAN+rVV10 single point on a slab in our DFT code, with a search for lower electronic states, 2 runs (90 to 93 atoms): 221 to 299 s each on 16 vCPUs (Intel Xeon).", "optB88-vdW single point on a slab in our DFT code, with a search for lower electronic states, 2 runs (90 to 93 atoms): 55 to 218 s each on 16 vCPUs (AMD EPYC).", "RPBE single point on a slab in our DFT code, with a search for lower electronic states, 2 runs (90 to 93 atoms): 47 to 169 s each on 16 vCPUs (AMD EPYC, Intel Xeon).", "rev-vdW-DF2 force constants of an adsorbate by finite differences in our DFT code (93 atoms): 274 s on 16 vCPUs (AMD EPYC)."]}